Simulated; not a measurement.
{"step": "cyclo[CH2CH2CH2CH2CH2CH]* → cyclo[CH2CH2CH2CH2CHCH]* + H*", "face": "hexagonal MoSi₂(10-11)", "about": "Part of a network of reactions for the thermal atomic layer deposition of MoSi2 on itself. The slab was cut from the crystal at rev-vdW-DF2's lattice (a = 4.612, c = 6.600 Å), and is 6.8 Å thick, with its lowest 45% of atoms held and Si outermost. In rev-vdW-DF2 it had the lowest surface energy, by only 0.7%, of 24 endings of 6 low-index faces that aren't polar, each in its smallest cell, at chemical potentials midway between those of the film's equilibria with its two neighbouring solids. In rev-vdW-DF2's tests of this slab with Cl, CO and an adatom, a finer k-mesh than the energies' moved an energy of adsorption by up to 0.02 eV (1.5%), a wider cell (where the site was the same) by 0.02 eV (1.3%), and more held layers by 0.03 eV (2.0%), where the percentages are of those energies' mean size. The solid MoSi2 of a cycle's reactions is the usual form, against which this one's static energy is +0.028 eV an atom in rev-vdW-DF2. The film is taken to be this form of the crystal, though it may grow in another, or be amorphous.", "method": "Plane-wave PAW DFT in our DFT code. rev-vdW-DF2 made the structures and vibrations, from starts that learned potentials proposed, and r²SCAN+rVV10, optB88-vdW and RPBE are single points on those structures. optB88-vdW is close kin to rev-vdW-DF2, so their agreement shows little, and RPBE has no dispersion, so it binds large fragments too weakly. A star marks what is adsorbed. Each fragment is alone in its cell on a clean face, where a film that grows is crowded and rough. Energies are electronic, with no zero-point energy unless they say so. The slab is Mo18Si42, with its lowest 27 atoms held, in a cell of 1.07 nm² by 25 Å, with a dipole correction. Its k-mesh is 2×2 shifted for structures and 3×3 for energies, which are extrapolated from a Gaussian smearing of 0.2 eV. Each energy had a search for lower electronic states. rev-vdW-DF2's also tested for a magnet, and the other methods have spin only where it found one. Wavenumbers are with the slab held still, so by the reduced mass the stretch of a bond to one of its atoms is too low, by up to about half where that atom is much the lighter. Reactants and products are each at their lowest found, and apart, from runs that aren't among those timed here. Atoms count as bonded within 1.22 times the sum of their covalent radii plus 0.1 Å, and hollows of different stacking aren't told apart.", "search": "The learned potential PET-MAD began 18 scans and 40 guesses with the bonds half made, and refined the lowest, which it also tried at 24 other places. Another learned potential climbed from 32 copies of the lowest tops. DFT tried 4 of the lowest paths, and a lower one may exist. Moves between sites and conformers are taken to be faster than the step. One calculator jumped between all these structures, which is the likely cause of any warning on its trajectory's energy.", "known_errors": ["Against 15 barriers of small molecules on Ru, Rh, Ir and NiAl, derived from measurements (three are those of functionals that match molecular beams, one of them RPBE), the mean absolute error was 0.41 eV (46% of the mean size) in rev-vdW-DF2, 0.50 (55%) in r²SCAN+rVV10, 0.35 (39%) in optB88-vdW and 0.16 (18%) in RPBE. On average rev-vdW-DF2 put the 7 from the gas 0.56 eV (77%) too low, the 5 splittings on the surface 0.29 eV (31%) too low and the 3 recombinations 0.28 eV (22%) too high. In rev-vdW-DF2, 29 differences between them of over 0.2 eV (0.87 on average) were 58% off, and 86% had the right sign. So rev-vdW-DF2 missed our pass mark (0.2 eV and 25%, with differences under 50% off and 85% right in sign). RPBE met it. Trends between faces are barely tested. No measured case had a halogen, a precursor or a large ligand, or was on Mo or a silicide.", "A random 162 steps were searched again on PET-MAD alone, about three times as hard and from another seed. In rev-vdW-DF2 its top was over 0.1 eV lower (about 14% of a typical barrier) in 24, and that much higher in 11. Only 10 of the lower ones were converged saddles that lead to the products, and those were at most 0.5 eV lower.", "As a test of the program alone, VASP made r²SCAN+rVV10 single points on the same structures for 1099 steps of smaller fragments without spin. Its barriers differed from our DFT code's by a mean 0.004 eV (0.6% of their mean size), and by at most 0.03."], "outcome": "The top is a saddle that was converged on DFT's forces, with a negative curvature along its mode. DFT relaxations from its two sides gave the structures before and after it. Those could stop at 0.05 eV/Å, so either may be a shelf and no true minimum.", "top_above_the_reactants_eV": {"rev-vdW-DF2": 1.4, "r²SCAN+rVV10": 1.48, "optB88-vdW": 1.5, "RPBE": 1.58, "range": "0.18 eV, 12% of their mean size (0.10 eV without RPBE)"}, "reaction_energy_eV": {"rev-vdW-DF2": -0.13, "r²SCAN+rVV10": -0.26, "optB88-vdW": -0.08, "RPBE": -0.16, "range": "0.18 eV, 114% of their mean size (0.18 eV without RPBE)", "signs": "agree"}, "rates": {"about": "By transition-state theory, at kT/h over the highest in free energy of the top and the two sides, with no tunnelling, diffusion or count of equivalent paths. Where two fragments meet, a constant is per site, and is to be multiplied by both coverages. The adsorbate's atoms vibrate harmonically on a rigid slab, with imaginary modes and those under 50 cm⁻¹ raised to that, which understates the entropy of what is loosely bound.", "°C": [200, 300, 400], "forward": {"rev-vdW-DF2_zero_point_change_to_the_top_eV": -0.22, "rev-vdW-DF2_prefactor_over_the_top_at_300_°C_per_s": "6.1e+12", "log10_rate_constant_per_s": {"rev-vdW-DF2": [0.1, 2.4, 4.0], "r²SCAN+rVV10": [-0.7, 1.7, 3.4], "optB88-vdW": [-1.0, 1.5, 3.3], "RPBE": [-1.8, 0.8, 2.7], "range": [1.9, 1.6, 1.3], "range_without_RPBE": [1.1, 0.9, 0.7]}}, "backward": {"rev-vdW-DF2_zero_point_change_to_the_top_eV": -0.1, "rev-vdW-DF2_prefactor_over_the_top_at_300_°C_per_s": "2.8e+13", "log10_rate_constant_per_s": {"rev-vdW-DF2": [-1.9, 0.9, 2.8], "r²SCAN+rVV10": [-4.1, -1.0, 1.2], "optB88-vdW": [-2.4, 0.4, 2.4], "RPBE": [-4.2, -1.0, 1.2], "range": [2.3, 1.9, 1.6], "range_without_RPBE": [2.2, 1.9, 1.6]}}}, "in_rev-vdW-DF2": {"apart": {"cyclo[CH2CH2CH2CH2CH2CH]*": "C to 1 Si", "cyclo[CH2CH2CH2CH2CHCH]*": "C to 1 Si (×2)", "H*": "H to 1 Mo and 1 Si"}, "along_the_path": {"before": {"eV_against_the_top_on_the_structures_mesh": -1.42, "parting_C15–H17_Å": 1.1, "bonded": "C to 1 Si"}, "top": {"eV_against_the_top_on_the_structures_mesh": 0.0, "parting_C15–H17_Å": 1.8, "bonded": "C to 1 Si; H to 1 Mo"}, "after": {"eV_against_the_top_on_the_structures_mesh": -0.18, "parting_C15–H17_Å": 2.62, "bonded": "C to 1 Si; H to 1 Mo and 1 Si"}}, "at_the_top": {"bonds_to_the_slab_Å": {"C1–Si(s)": [1.99], "H17–Mo(s)": [1.87]}, "own_bonds_Å": {"C1–C3": 1.54, "C3–C6": 1.53, "C6–C9": 1.53, "C9–C12": 1.54, "C1–C15": 1.45, "C12–C15": 1.48}, "bader_charge_e": -0.55, "bader_charges_e": {"C1": -0.52, "C3": 0.05, "C6": 0.04, "C9": 0.05, "C12": 0.02, "C15": -0.06}, "work_function_eV": {"clean": 5.07, "with_it": 4.16}, "d_band_centre_of_the_bonded_atoms_when_clean_eV": -0.28, "largest_move_of_a_slab_atom_Å": 0.4, "wavenumbers_cm-1": "595i 57 57 91 124 172 217 330 356 423 451 484 611 622 779 796 813 859 872 892 944 995 1015 1043 1077 1099 1129 1146 1196 1227 1254 1288 1293 1302 1334 1346 1364 1382 1428 1436 1447 2695 2897 2912 2927 2943 2958 2970 2976 2977 3035", "structure_Å": "C1 0.00 0.00 1.82; H2 0.23 -1.08 1.83; C3 0.93 0.79 2.77; H4 0.99 0.22 3.72; H5 1.95 0.83 2.35; C6 0.40 2.19 3.06; H7 0.48 2.82 2.15; H8 1.04 2.67 3.82; C9 -1.05 2.15 3.52; H10 -1.13 1.55 4.45; H11 -1.42 3.16 3.75; C12 -1.94 1.53 2.43; H13 -1.95 2.27 1.58; H14 -2.99 1.44 2.73; C15 -1.43 0.24 1.91; H16 -2.09 -0.63 1.88; H17 -2.01 0.41 0.22; Si(s) 0.25 0.54 -0.07; Mo(s) -1.75 0.52 -1.64"}}, "run_times": ["a search for a fragment's poses with the learned potential PET-MAD (77 atoms): 449 s on 16 vCPUs (Intel Xeon).", "a search for a step's saddles with the learned potential PET-MAD (77 atoms): 1,563 s on 16 vCPUs (Intel Xeon).", "rev-vdW-DF2 search for a saddle and its ends in our DFT code, with the learned potential PET-MAD choosing the steps, 2 runs (77 atoms): 357 to 837 s each on 16 vCPUs (AMD EPYC, Intel Xeon).", "rev-vdW-DF2 relaxation of a slab in our DFT code (60 atoms): 35 s on 16 vCPUs (Intel Xeon).", "rev-vdW-DF2 single point on a slab in our DFT code, with a search for lower electronic states, 3 runs (60 to 77 atoms): 21 to 299 s each on 16 vCPUs (AMD EPYC, Intel Xeon).", "r²SCAN+rVV10 single point on a slab in our DFT code, with a search for lower electronic states, 2 runs (60 to 77 atoms): 94 to 173 s each on 16 vCPUs (Intel Xeon).", "optB88-vdW single point on a slab in our DFT code, with a search for lower electronic states, 2 runs (60 to 77 atoms): 38 to 74 s each on 16 vCPUs (Intel Xeon).", "RPBE single point on a slab in our DFT code, with a search for lower electronic states, 2 runs (60 to 77 atoms): 24 to 33 s each on 16 vCPUs (AMD EPYC, Intel Xeon).", "searches for saddles and their ends with a learned potential, and not DFT (77 atoms): 38 s on one shared H100.", "rev-vdW-DF2 force constants of an adsorbate by finite differences in our DFT code, 3 runs (77 atoms): 321 to 536 s each on 16 vCPUs (AMD EPYC, Intel Xeon)."]}